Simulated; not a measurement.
{"formula": "CrPSe4", "space_group": "C2/m", "property": "shifts of the vibrations at Γ with pressure", "method": {"name": "harmonic modes at Γ, from force constants by displacements in r²SCAN+rVV10, in cells with 2% less and more volume, with the shape and atoms relaxed, in the same magnetic order", "program": "The DFT code, with our own scripts for the modes and their slopes", "known_error": "We haven't tested a magnet's slopes against measurement, but in 14 insulators without moments, half of 62 measured slopes, all under 10 cm⁻¹ per GPa, were met within 0.4."}, "notes": ["A Grüneisen parameter is −d ln ν/d ln V, and a slope is that times the frequency over the bulk modulus, both at zero pressure and 0 K.", "In our tests, two codes' Grüneisen parameters differed by up to 0.15 for lines above 170 cm⁻¹, and mostly by up to 0.4 for those from 90 to 150, and none under 90 was compared. For a line near 90 cm⁻¹ that pressure softens fast, they were −5.9 and −4.4.", "Polar modes are taken at their transverse frequencies.", "The cell's angles change too, so the axes' changes needn't add up to the volume's.", "The remaining notes are on the crystal's structure and ground state.", "Without a U, the gap in r²SCAN+rVV10 of a compound with moments on an open d shell can be several times too narrow.", "r²SCAN+rVV10 can choose the wrong magnetic order, or give one to a crystal that really has none."], "caution": "Some of these results are doubtful; see the notes after them.", "structure": {"cell": {"a": 11.559, "b": 7.596, "c": 6.42, "beta": 91.39}, "sites": [["Cr", "4g", 0, 0.2457, 0], ["P", "4i", 0.2046, 0, 0.8396], ["Se", "4i", 0.1255, 0, 0.1568], ["Se", "4i", 0.3989, 0, 0.8004], ["Se", "8j", 0.1345, 0.2401, 0.6979]], "relaxed_in": "r²SCAN+rVV10", "starting_structure": "a calculated one, made by putting other elements into a structure from the Materials Project or the Crystallography Open Database and relaxing it with the learned potential PET-OMat"}, "values": {"highest_mode_slope_cm-1_per_GPa": 1.7, "highest_mode_gruneisen_parameter": 0.09, "least_gruneisen_parameter_of_modes_from_50_cm-1": 0.05, "modes": [{"frequency_cm-1": 50, "symmetry": "Bg", "allowed_in": "Raman", "gruneisen_parameter": 0.9, "slope_cm-1_per_GPa": 1.8, "kinetic_energy_and_motion": "Se 96%; turns PSe₄ groups"}, {"frequency_cm-1": 73, "symmetry": "Ag", "allowed_in": "Raman", "gruneisen_parameter": 1.0, "slope_cm-1_per_GPa": 3.0, "kinetic_energy_and_motion": "Se 91%"}, {"frequency_cm-1": 77, "symmetry": "Bg", "allowed_in": "Raman", "gruneisen_parameter": 0.9, "slope_cm-1_per_GPa": 2.8, "kinetic_energy_and_motion": "Se 80%; shifts PSe₄ groups"}, {"frequency_cm-1": 77, "symmetry": "Au", "allowed_in": "infrared", "gruneisen_parameter": 1.2, "slope_cm-1_per_GPa": 3.9, "kinetic_energy_and_motion": "Se 97%; turns PSe₄ groups"}, {"frequency_cm-1": 102, "symmetry": "Bg", "allowed_in": "Raman", "gruneisen_parameter": 1.0, "slope_cm-1_per_GPa": 4.1, "kinetic_energy_and_motion": "Se 80%, Cr 19%"}, {"frequency_cm-1": 110, "symmetry": "Ag", "allowed_in": "Raman", "gruneisen_parameter": 0.5, "slope_cm-1_per_GPa": 2.2, "kinetic_energy_and_motion": "Se 88%; shifts PSe₄ groups"}, {"frequency_cm-1": 114, "symmetry": "Bu", "allowed_in": "infrared", "gruneisen_parameter": 0.4, "slope_cm-1_per_GPa": 2.0, "kinetic_energy_and_motion": "Se 90%; bends PSe₄ groups"}, {"frequency_cm-1": 124, "symmetry": "Ag", "allowed_in": "Raman", "gruneisen_parameter": 0.3, "slope_cm-1_per_GPa": 1.7, "kinetic_energy_and_motion": "Se 80%"}, {"frequency_cm-1": 127, "symmetry": "Bu", "allowed_in": "infrared", "gruneisen_parameter": 0.3, "slope_cm-1_per_GPa": 1.5, "kinetic_energy_and_motion": "Se 90%; bends PSe₄ groups"}, {"frequency_cm-1": 131, "symmetry": "Au", "allowed_in": "infrared", "gruneisen_parameter": 0.1, "slope_cm-1_per_GPa": 0.8, "kinetic_energy_and_motion": "Se 86%; bends PSe₄ groups"}, {"frequency_cm-1": 134, "symmetry": "Bu", "allowed_in": "infrared", "gruneisen_parameter": 0.6, "slope_cm-1_per_GPa": 3.4, "kinetic_energy_and_motion": "Se 95%"}, {"frequency_cm-1": 135, "symmetry": "Ag", "allowed_in": "Raman", "gruneisen_parameter": 0.5, "slope_cm-1_per_GPa": 3.0, "kinetic_energy_and_motion": "Se 94%"}, {"frequency_cm-1": 147, "symmetry": "Bg", "allowed_in": "Raman", "gruneisen_parameter": 0.4, "slope_cm-1_per_GPa": 2.6, "kinetic_energy_and_motion": "Se 98%; bends PSe₄ groups"}, {"frequency_cm-1": 148, "symmetry": "Au", "allowed_in": "infrared", "gruneisen_parameter": 0.5, "slope_cm-1_per_GPa": 3.1, "kinetic_energy_and_motion": "Se 93%; turns PSe₄ groups"}, {"frequency_cm-1": 154, "symmetry": "Bg", "allowed_in": "Raman", "gruneisen_parameter": 0.1, "slope_cm-1_per_GPa": 0.3, "kinetic_energy_and_motion": "Se 83%; bends PSe₄ groups"}, {"frequency_cm-1": 160, "symmetry": "Bu", "allowed_in": "infrared", "gruneisen_parameter": 0.2, "slope_cm-1_per_GPa": 1.0, "kinetic_energy_and_motion": "Se 92%; bends PSe₄ groups"}, {"frequency_cm-1": 161, "symmetry": "Ag", "allowed_in": "Raman", "gruneisen_parameter": 0.4, "slope_cm-1_per_GPa": 2.5, "kinetic_energy_and_motion": "Se 97%"}, {"frequency_cm-1": 172, "symmetry": "Au", "allowed_in": "infrared", "gruneisen_parameter": 0.44, "slope_cm-1_per_GPa": 3.1, "kinetic_energy_and_motion": "Se 100%; bends PSe₄ groups"}, {"frequency_cm-1": 184, "symmetry": "Ag", "allowed_in": "Raman", "gruneisen_parameter": 0.41, "slope_cm-1_per_GPa": 3.1, "kinetic_energy_and_motion": "Se 97%; bends PSe₄ groups"}, {"frequency_cm-1": 224, "symmetry": "Bg", "allowed_in": "Raman", "gruneisen_parameter": 0.64, "slope_cm-1_per_GPa": 5.9, "kinetic_energy_and_motion": "Cr 77%, Se 23%; stretches Cr–Se"}, {"frequency_cm-1": 225, "symmetry": "Bu", "allowed_in": "infrared", "gruneisen_parameter": 0.14, "slope_cm-1_per_GPa": 1.2, "kinetic_energy_and_motion": "Se 91%; stretches P–Se symmetrically"}, {"frequency_cm-1": 228, "symmetry": "Ag", "allowed_in": "Raman", "gruneisen_parameter": 0.15, "slope_cm-1_per_GPa": 1.4, "kinetic_energy_and_motion": "Se 98%; stretches P–Se symmetrically"}, {"frequency_cm-1": 238, "symmetry": "Ag", "allowed_in": "Raman", "gruneisen_parameter": 0.6, "slope_cm-1_per_GPa": 5.8, "kinetic_energy_and_motion": "Cr 79%, Se 18%; stretches Cr–Se"}, {"frequency_cm-1": 240, "symmetry": "Au", "allowed_in": "infrared", "gruneisen_parameter": 0.58, "slope_cm-1_per_GPa": 5.7, "kinetic_energy_and_motion": "Cr 74%, Se 26%; stretches Cr–Se"}, {"frequency_cm-1": 249, "symmetry": "Bu", "allowed_in": "infrared", "gruneisen_parameter": 0.45, "slope_cm-1_per_GPa": 4.6, "kinetic_energy_and_motion": "Cr 68%, Se 30%; stretches Cr–Se"}, {"frequency_cm-1": 276, "symmetry": "Bg", "allowed_in": "Raman", "gruneisen_parameter": 0.47, "slope_cm-1_per_GPa": 5.3, "kinetic_energy_and_motion": "Cr 76%, Se 21%; stretches Cr–Se"}, {"frequency_cm-1": 284, "symmetry": "Bu", "allowed_in": "infrared", "gruneisen_parameter": 0.4, "slope_cm-1_per_GPa": 4.7, "kinetic_energy_and_motion": "Cr 79%, Se 18%; stretches Cr–Se"}, {"frequency_cm-1": 394, "symmetry": "Bu", "allowed_in": "infrared", "gruneisen_parameter": 0.14, "slope_cm-1_per_GPa": 2.2, "kinetic_energy_and_motion": "P 82%; stretches P–Se antisymmetrically"}, {"frequency_cm-1": 396, "symmetry": "Ag", "allowed_in": "Raman", "gruneisen_parameter": 0.13, "slope_cm-1_per_GPa": 2.2, "kinetic_energy_and_motion": "P 80%, Se 17%; stretches P–Se antisymmetrically"}, {"frequency_cm-1": 420, "symmetry": "Ag", "allowed_in": "Raman", "gruneisen_parameter": 0.1, "slope_cm-1_per_GPa": 1.6, "kinetic_energy_and_motion": "P 76%, Se 20%; stretches P–Se antisymmetrically"}, {"frequency_cm-1": 423, "symmetry": "Bu", "allowed_in": "infrared", "gruneisen_parameter": 0.09, "slope_cm-1_per_GPa": 1.5, "kinetic_energy_and_motion": "P 76%, Se 21%; stretches P–Se antisymmetrically"}, {"frequency_cm-1": 452, "symmetry": "Bg", "allowed_in": "Raman", "gruneisen_parameter": 0.05, "slope_cm-1_per_GPa": 0.9, "kinetic_energy_and_motion": "P 78%, Se 18%; stretches P–Se antisymmetrically"}, {"frequency_cm-1": 456, "symmetry": "Au", "allowed_in": "infrared", "gruneisen_parameter": 0.09, "slope_cm-1_per_GPa": 1.7, "kinetic_energy_and_motion": "P 81%, Se 19%; stretches P–Se antisymmetrically"}], "bulk_modulus_GPa": 25, "percent_change_of_axes_for_1_percent_of_volume": {"a": 0.08, "b": 0.18, "c": 0.74}}, "ground_state": {"method": "r²SCAN+rVV10", "program": "dft", "energy_above_hull_meV_per_atom": 0, "magnetic_order": "antiferromagnetic"}, "notes_on_the_results": {"notes": ["Those differ slightly, which adds to the error of any difference between the runs, and can by itself fail a check.", "A separate calculation of its harmonic spectrum, by frozen waves, found no imaginary mode at its own wavevectors."]}, "run_times": {"this_property": ["r²SCAN+rVV10 relaxation in a fixed cell, 7 runs (24 atoms, 75 k-points, spin-polarised): from 26 s (1 step) to 89 s (6 steps) on 16 vCPUs (AMD EPYC), summing to 7.2 min.", "r²SCAN+rVV10 finite-difference Γ-point phonons with their ground state (24 atoms, 75 k-points, spin-polarised): 27 min on 16 vCPUs (Intel Xeon).", "r²SCAN+rVV10 finite-difference Γ-point phonons with their ground state (24 atoms, 288 k-points, spin-polarised): 52 min on 32 vCPUs (Intel Xeon).", "r²SCAN+rVV10 finite-difference Γ-point phonons with their ground state, 2 runs (24 atoms, 288 k-points, spin-polarised): 6.7 to 10 h each on 16 vCPUs (Intel Xeon).", "Together these used 309 vCPU-hours."]}}